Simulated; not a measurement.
{"material": "amorphous Ga₀.₈Hf₀.₂O₁.₃₇N₀.₁₅ on GaN", "family": "amorphous insulators on GaN and silicon carbide", "design": {"channel": "GaN", "host": "Ga", "guest": "Hf", "share": 0.2, "nitrogen": 0.1}, "what": "one periodic stack of amorphous Ga₀.₈Hf₀.₂O₁.₃₇N₀.₁₅ and GaN(0001), with two interfaces", "formula": "Ga160Hf10H18N128O77", "method": "Quenched from the melt with the learned potential PET-MAD, and partly relaxed in r²SCAN with the channel's inner planes held. The barriers use this stack's line-up, HSE06 edges for the channel, and dielectric-dependent PBE0 edges for the vibrating glass. The channel is two mirrored halves, whose backs are capped with hydrogen and face each other across a gap.", "check_against_measurements": {"summary": "Barriers for holes were compared with 18 photoemission values from three groups, mostly of simple oxides on GaN. A change of insulator within one group's values was 0.63 eV off, against 1.03 eV for predicting no change, but among the metal oxides alone it was hardly better than predicting no change. Barriers for electrons failed the same check (1.6 eV off, no better than no change), and oxynitrides, the interface's own dipole and the other properties are unchecked.", "properties": {"barrier for holes": {"bar": "missed, with an error in a change of 0.63 eV, where 0.5 was allowed and predicting no change gives 1.03", "least_change_taken_as_resolved": "0.65 eV"}}, "failed": {"barrier for electrons": "an error in a change of 1.63 eV, against a bar of 0.50 and 1.60 for predicting no change"}}, "known_limit": "Against 12 measured cases on GaN and SiC, ten of this method's conduction edges were within about 0.8 eV, as often high as low. MgO's was about 3 eV too low, and that of an oxide of Al and Ti 1.5 eV too high. So a change in the barrier for electrons between insulators was no better than predicting none.", "caveats": ["By our own rule, a cell is partly crystallised if its cations' strongest Bragg peak is over half a perfect crystal's. Glassy ones have 0.15 to 0.4 of it, and some lie between.", "The hybrid's gaps of these glasses can miss those of real films by about 2 eV either way. Silica's is 9.9 eV against a measured 8.9 (Afanas'ev and Stesmans, 2000), and MgO's barriers on GaN are 2.3 eV for holes and 0.1 for electrons, against a measured 1.2 and 2.8 (Supardan and colleagues, 2019)."], "against_photoemission": "This very pair wasn't compared. In the check's Ga₂O₃ on GaN, the insulator's conduction edge over the channel's valence edge is 0.38 eV below one group's measured value, and the barrier for holes is within 0.1 eV of one group's measured value. Nitrogen moves the valence edge, and this design may miss by another amount.", "quench_ps": 13.8, "partly_crystallised": false, "strongest_bragg_peak_of_the_cations": 0.31, "barriers_ev": {"electrons": 0.704, "holes": 0.648}, "r2scan_gap_at_one_k_point_ev": 2.019, "largest_force_left_ev_angstrom": 0.239, "structure_from_learned_potential": {"lattice_angstrom": [[9.567, 5.524, 0.0], [-9.567, 5.524, 0.0], [0.0, 0.0, 46.033]], "sites_fractional": [["Ga", 0.0058, 0.4941, 0.608], ["Ga", 0.1717, 0.8349, 0.6104], ["Ga", 0.9995, 0.9954, 0.6109], ["Ga", 0.1749, 0.3322, 0.608], ["Ga", 0.3363, 0.6681, 0.609], ["Ga", 0.3398, 0.1695, 0.6089], ["Ga", 0.5035, 0.5001, 0.6085], ["Ga", 0.672, 0.8371, 0.6089], ["Ga", 0.5021, 0.9976, 0.6094], ["Ga", 0.6714, 0.3346, 0.6087], ["Ga", 0.842, 0.6681, 0.6115], ["Ga", 0.8396, 0.1658, 0.6092], ["N", 0.168, 0.6663, 0.5961], ["N", 0.3366, 0.0008, 0.5956], ["N", 0.1685, 0.1614, 0.5961], ["N", 0.3367, 0.5018, 0.5948], ["N", 0.5037, 0.8341, 0.5949], ["N", 0.5061, 0.3356, 0.5945], ["N", 0.6747, 0.6683, 0.5969], ["N", 0.838, 0.0003, 0.5951], ["N", 0.671, 0.1657, 0.5964], ["N", 0.8395, 0.5008, 0.5963], ["N", 0.0048, 0.8322, 0.5961], ["N", 0.0062, 0.3296, 0.5946], ["Ga", 0.167, 0.6672, 0.5533], ["Ga", 0.3335, 1.0, 0.5532], ["Ga", 0.1664, 0.1651, 0.5533], ["Ga", 0.3336, 0.5005, 0.5527], ["Ga", 0.5005, 0.8337, 0.5529], ["Ga", 0.5007, 0.3336, 0.5526], ["Ga", 0.6683, 0.6671, 0.5537], ["Ga", 0.8342, 0.0001, 0.553], ["Ga", 0.6671, 0.1662, 0.5534], ["Ga", 0.8339, 0.5007, 0.5533], ["Ga", 0.0005, 0.8331, 0.5536], ["Ga", 0.0006, 0.3324, 0.5526], ["N", 0.0, 0.5, 0.5392], ["N", 0.1667, 0.8333, 0.5392], ["N", 0.0, 0.0, 0.5392], ["N", 0.1667, 0.3333, 0.5392], ["N", 0.3333, 0.6667, 0.5392], ["N", 0.3333, 0.1667, 0.5392], ["N", 0.5, 0.5, 0.5392], ["N", 0.6667, 0.8333, 0.5392], ["N", 0.5, 0.0, 0.5392], ["N", 0.6667, 0.3333, 0.5392], ["N", 0.8333, 0.6667, 0.5392], ["N", 0.8333, 0.1667, 0.5392], ["Ga", 0.0, 0.5, 0.4967], ["Ga", 0.1667, 0.8333, 0.4967], ["Ga", 0.0, 0.0, 0.4967], ["Ga", 0.1667, 0.3333, 0.4967], ["Ga", 0.3333, 0.6667, 0.4967], ["Ga", 0.3333, 0.1667, 0.4967], ["Ga", 0.5, 0.5, 0.4967], ["Ga", 0.6667, 0.8333, 0.4967], ["Ga", 0.5, 0.0, 0.4967], ["Ga", 0.6667, 0.3333, 0.4967], ["Ga", 0.8333, 0.6667, 0.4967], ["Ga", 0.8333, 0.1667, 0.4967], ["N", 0.1667, 0.6667, 0.4828], ["N", 0.3333, 1.0, 0.4828], ["N", 0.1667, 0.1667, 0.4828], ["N", 0.3333, 0.5, 0.4828], ["N", 0.5, 0.8333, 0.4828], ["N", 0.5, 0.3333, 0.4828], ["N", 0.6667, 0.6667, 0.4828], ["N", 0.8333, 1.0, 0.4828], ["N", 0.6667, 0.1667, 0.4828], ["N", 0.8333, 0.5, 0.4828], ["N", 0.0, 0.8333, 0.4828], ["N", 1.0, 0.3333, 0.4828], ["Ga", 0.1667, 0.6667, 0.4403], ["Ga", 0.3333, 1.0, 0.4403], ["Ga", 0.1667, 0.1667, 0.4403], ["Ga", 0.3333, 0.5, 0.4403], ["Ga", 0.5, 0.8333, 0.4403], ["Ga", 0.5, 0.3333, 0.4403], ["Ga", 0.6667, 0.6667, 0.4403], ["Ga", 0.8333, 1.0, 0.4403], ["Ga", 0.6667, 0.1667, 0.4403], ["Ga", 0.8333, 0.5, 0.4403], ["Ga", 0.0, 0.8333, 0.4403], ["Ga", 1.0, 0.3333, 0.4403], ["N", 0.0, 0.5, 0.4263], ["N", 0.1667, 0.8333, 0.4263], ["N", 0.0, 0.0, 0.4263], ["N", 0.1667, 0.3333, 0.4263], ["N", 0.3333, 0.6667, 0.4263], ["N", 0.3333, 0.1667, 0.4263], ["N", 0.5, 0.5, 0.4263], ["N", 0.6667, 0.8333, 0.4263], ["N", 0.5, 0.0, 0.4263], ["N", 0.6667, 0.3333, 0.4263], ["N", 0.8333, 0.6667, 0.4263], ["N", 0.8333, 0.1667, 0.4263], ["Ga", 0.0, 0.5, 0.3838], ["Ga", 0.1667, 0.8333, 0.3838], ["Ga", 0.0, 0.0, 0.3838], ["Ga", 0.1667, 0.3333, 0.3838], ["Ga", 0.3333, 0.6667, 0.3838], ["Ga", 0.3333, 0.1667, 0.3838], ["Ga", 0.5, 0.5, 0.3838], ["Ga", 0.6667, 0.8333, 0.3838], ["Ga", 0.5, 0.0, 0.3838], ["Ga", 0.6667, 0.3333, 0.3838], ["Ga", 0.8333, 0.6667, 0.3838], ["Ga", 0.8333, 0.1667, 0.3838], ["N", 0.1667, 0.6667, 0.3699], ["N", 0.3333, 1.0, 0.3699], ["N", 0.1667, 0.1667, 0.3699], ["N", 0.3333, 0.5, 0.3699], ["N", 0.5, 0.8333, 0.3699], ["N", 0.5, 0.3333, 0.3699], ["N", 0.6667, 0.6667, 0.3699], ["N", 0.8333, 1.0, 0.3699], ["N", 0.6667, 0.1667, 0.3699], ["N", 0.8333, 0.5, 0.3699], ["N", 0.0, 0.8333, 0.3699], ["N", 1.0, 0.3333, 0.3699], ["H", 0.3333, 1.0, 0.3478], ["H", 0.1667, 0.1667, 0.3478], ["H", 0.3333, 0.5, 0.3478], ["H", 0.5, 0.8333, 0.3478], ["H", 0.6667, 0.6667, 0.3478], ["H", 0.6667, 0.1667, 0.3478], ["H", 0.8333, 0.5, 0.3478], ["H", 0.0, 0.8333, 0.3478], ["H", 1.0, 0.3333, 0.3478], ["Ga", 0.9978, 0.4978, 0.9999], ["Ga", 0.1638, 0.828, 0.9978], ["Ga", 0.0008, 0.9999, 0.0005], ["Ga", 0.1625, 0.3299, 0.0014], ["Ga", 0.3355, 0.6651, 0.0019], ["Ga", 0.3368, 0.167, 0.9994], ["Ga", 0.5002, 0.4977, 0.0003], ["Ga", 0.6704, 0.8319, 0.9979], ["Ga", 0.4977, 0.9978, 0.9998], ["Ga", 0.6666, 0.3342, 0.0023], ["Ga", 0.8325, 0.6648, 0.9985], ["Ga", 0.8306, 0.1644, 0.0013], ["N", 0.166, 0.6637, 0.0134], ["N", 0.3296, 0.9961, 0.0134], ["N", 0.1691, 0.166, 0.0136], ["N", 0.3327, 0.4964, 0.0144], ["N", 0.5035, 0.8333, 0.0139], ["N", 0.4994, 0.3327, 0.0147], ["N", 0.6669, 0.6649, 0.0132], ["N", 0.8332, 0.9991, 0.014], ["N", 0.6642, 0.1647, 0.0144], ["N", 0.8345, 0.5015, 0.0142], ["N", 0.9987, 0.8306, 0.0131], ["N", 0.9964, 0.3317, 0.0144], ["Ga", 0.1664, 0.6668, 0.0561], ["Ga", 0.3326, 0.9993, 0.0558], ["Ga", 0.1674, 0.1664, 0.0562], ["Ga", 0.3337, 0.4996, 0.0566], ["Ga", 0.5014, 0.834, 0.0562], ["Ga", 0.4994, 0.3332, 0.0567], ["Ga", 0.6671, 0.6669, 0.0558], ["Ga", 0.833, 0.9994, 0.0563], ["Ga", 0.6661, 0.166, 0.0567], ["Ga", 0.834, 0.5011, 0.0564], ["Ga", 1.0, 0.8326, 0.0557], ["Ga", 0.9994, 0.3334, 0.0567], ["N", 0.0, 0.5, 0.0703], ["N", 0.1667, 0.8333, 0.0703], ["N", 0.0, 0.0, 0.0703], ["N", 0.1667, 0.3333, 0.0703], ["N", 0.3333, 0.6667, 0.0703], ["N", 0.3333, 0.1667, 0.0703], ["N", 0.5, 0.5, 0.0703], ["N", 0.6667, 0.8333, 0.0703], ["N", 0.5, 0.0, 0.0703], ["N", 0.6667, 0.3333, 0.0703], ["N", 0.8333, 0.6667, 0.0703], ["N", 0.8333, 0.1667, 0.0703], ["Ga", 0.0, 0.5, 0.1128], ["Ga", 0.1667, 0.8333, 0.1128], ["Ga", 0.0, 0.0, 0.1128], ["Ga", 0.1667, 0.3333, 0.1128], ["Ga", 0.3333, 0.6667, 0.1128], ["Ga", 0.3333, 0.1667, 0.1128], ["Ga", 0.5, 0.5, 0.1128], ["Ga", 0.6667, 0.8333, 0.1128], ["Ga", 0.5, 0.0, 0.1128], ["Ga", 0.6667, 0.3333, 0.1128], ["Ga", 0.8333, 0.6667, 0.1128], ["Ga", 0.8333, 0.1667, 0.1128], ["N", 0.1667, 0.6667, 0.1267], ["N", 0.3333, 1.0, 0.1267], ["N", 0.1667, 0.1667, 0.1267], ["N", 0.3333, 0.5, 0.1267], ["N", 0.5, 0.8333, 0.1267], ["N", 0.5, 0.3333, 0.1267], ["N", 0.6667, 0.6667, 0.1267], ["N", 0.8333, 1.0, 0.1267], ["N", 0.6667, 0.1667, 0.1267], ["N", 0.8333, 0.5, 0.1267], ["N", 0.0, 0.8333, 0.1267], ["N", 1.0, 0.3333, 0.1267], ["Ga", 0.1667, 0.6667, 0.1693], ["Ga", 0.3333, 1.0, 0.1693], ["Ga", 0.1667, 0.1667, 0.1693], ["Ga", 0.3333, 0.5, 0.1693], ["Ga", 0.5, 0.8333, 0.1693], ["Ga", 0.5, 0.3333, 0.1693], ["Ga", 0.6667, 0.6667, 0.1693], ["Ga", 0.8333, 1.0, 0.1693], ["Ga", 0.6667, 0.1667, 0.1693], ["Ga", 0.8333, 0.5, 0.1693], ["Ga", 0.0, 0.8333, 0.1693], ["Ga", 1.0, 0.3333, 0.1693], ["N", 0.0, 0.5, 0.1832], ["N", 0.1667, 0.8333, 0.1832], ["N", 0.0, 0.0, 0.1832], ["N", 0.1667, 0.3333, 0.1832], ["N", 0.3333, 0.6667, 0.1832], ["N", 0.3333, 0.1667, 0.1832], ["N", 0.5, 0.5, 0.1832], ["N", 0.6667, 0.8333, 0.1832], ["N", 0.5, 0.0, 0.1832], ["N", 0.6667, 0.3333, 0.1832], ["N", 0.8333, 0.6667, 0.1832], ["N", 0.8333, 0.1667, 0.1832], ["Ga", 0.0, 0.5, 0.2257], ["Ga", 0.1667, 0.8333, 0.2257], ["Ga", 0.0, 0.0, 0.2257], ["Ga", 0.1667, 0.3333, 0.2257], ["Ga", 0.3333, 0.6667, 0.2257], ["Ga", 0.3333, 0.1667, 0.2257], ["Ga", 0.5, 0.5, 0.2257], ["Ga", 0.6667, 0.8333, 0.2257], ["Ga", 0.5, 0.0, 0.2257], ["Ga", 0.6667, 0.3333, 0.2257], ["Ga", 0.8333, 0.6667, 0.2257], ["Ga", 0.8333, 0.1667, 0.2257], ["N", 0.1667, 0.6667, 0.2396], ["N", 0.3333, 1.0, 0.2396], ["N", 0.1667, 0.1667, 0.2396], ["N", 0.3333, 0.5, 0.2396], ["N", 0.5, 0.8333, 0.2396], ["N", 0.5, 0.3333, 0.2396], ["N", 0.6667, 0.6667, 0.2396], ["N", 0.8333, 1.0, 0.2396], ["N", 0.6667, 0.1667, 0.2396], ["N", 0.8333, 0.5, 0.2396], ["N", 0.0, 0.8333, 0.2396], ["N", 1.0, 0.3333, 0.2396], ["H", 0.3333, 1.0, 0.2617], ["H", 0.1667, 0.1667, 0.2617], ["H", 0.3333, 0.5, 0.2617], ["H", 0.5, 0.8333, 0.2617], ["H", 0.6667, 0.6667, 0.2617], ["H", 0.6667, 0.1667, 0.2617], ["H", 0.8333, 0.5, 0.2617], ["H", 0.0, 0.8333, 0.2617], ["H", 1.0, 0.3333, 0.2617], ["O", 0.6626, 0.968, 0.9102], ["Ga", 0.3481, 0.8229, 0.8728], ["Hf", 0.8709, 0.4874, 0.6727], ["N", 0.6828, 0.8341, 0.9565], ["O", 0.813, 0.277, 0.8063], ["O", 0.9983, 0.0046, 0.9604], ["O", 0.8137, 0.3284, 0.9168], ["O", 0.2004, 0.0012, 0.9139], ["O", 0.4893, 0.6509, 0.9135], ["O", 0.9598, 0.0831, 0.6991], ["O", 0.9836, 0.4925, 0.9587], ["O", 0.869, 0.158, 0.6493], ["Ga", 0.6483, 0.1448, 0.7208], ["O", 0.0363, 0.5907, 0.6975], ["Hf", 0.5132, 0.6759, 0.673], ["O", 0.3546, 0.664, 0.9615], ["O", 0.5953, 0.859, 0.7889], ["Ga", 0.1281, 0.212, 0.7203], ["O", 0.197, 0.685, 0.8545], ["Ga", 0.8868, 0.6831, 0.81], ["Ga", 0.8626, 0.8341, 0.8624], ["O", 0.0174, 0.155, 0.7537], ["N", 0.5056, 0.8115, 0.8566], ["Ga", 0.781, 0.8884, 0.7907], ["O", 0.0851, 0.468, 0.8078], ["Hf", 0.6954, 0.6807, 0.9263], ["O", 0.4892, 0.4842, 0.9596], ["Ga", 0.8301, 0.4969, 0.9358], ["Ga", 0.3996, 0.8281, 0.7316], ["Ga", 0.2294, 0.1925, 0.7828], ["O", 0.3496, 0.6948, 0.6484], ["Ga", 0.0251, 0.3041, 0.6668], ["Ga", 0.9421, 0.1824, 0.8749], ["O", 0.1153, 0.3106, 0.8624], ["O", 0.5749, 0.2276, 0.7976], ["Ga", 0.6775, 0.2576, 0.8861], ["Hf", 0.5587, 0.3875, 0.7748], ["O", 0.2948, 0.6194, 0.7392], ["O", 0.5186, 0.9963, 0.7497], ["O", 0.5365, 0.1879, 0.9145], ["O", 0.2887, 0.8765, 0.7084], ["Ga", 0.34, 0.3373, 0.6698], ["O", 0.6789, 0.3338, 0.6495], ["O", 0.1825, 0.3216, 0.6486], ["O", 0.3748, 0.4827, 0.8572], ["O", 0.3783, 0.2087, 0.6485], ["O", 0.4003, 0.301, 0.8026], ["O", 0.6815, 0.7291, 0.6964], ["Ga", 0.2215, 0.4344, 0.8264], ["O", 0.9891, 0.4415, 0.6478], ["O", 0.7926, 0.3353, 0.7028], ["N", 0.0308, 0.8375, 0.8598], ["Ga", 0.7528, 0.3852, 0.8234], ["N", 0.9928, 0.4588, 0.7549], ["O", 0.8949, 0.561, 0.8385], ["Ga", 0.8425, 0.0345, 0.7325], ["Ga", 0.0293, 0.6685, 0.867], ["O", 0.6638, 0.4835, 0.9174], ["O", 0.2736, 0.7773, 0.7826], ["Ga", 0.8473, 0.0036, 0.9375], ["O", 0.6664, 0.8498, 0.6489], ["O", 0.2888, 0.1733, 0.8596], ["O", 0.4828, 0.5026, 0.6478], ["Ga", 0.3391, 0.8385, 0.6703], ["O", 0.4498, 0.7868, 0.6965], ["Ga", 0.6614, 0.1772, 0.9443], ["O", 0.8815, 0.6608, 0.6523], ["Ga", 0.4997, 0.3297, 0.9356], ["N", 0.1618, 0.826, 0.9561], ["O", 0.7089, 0.0225, 0.7036], ["O", 0.9621, 0.1731, 0.9149], ["N", 0.0215, 0.7439, 0.7792], ["O", 0.368, 0.1732, 0.9593], ["O", 0.8247, 0.1692, 0.96], ["O", 0.7854, 0.1633, 0.7517], ["Ga", 0.2832, 0.0428, 0.7146], ["O", 0.2339, 0.0387, 0.8088], ["O", 0.1351, 0.2659, 0.8037], ["Hf", 0.316, 0.4833, 0.9375], ["Ga", 0.1126, 0.5169, 0.7217], ["Ga", 0.8284, 0.4426, 0.7379], ["Ga", 0.8123, 0.9923, 0.6717], ["Ga", 0.518, 0.1795, 0.6641], ["O", 0.8225, 0.6104, 0.7303], ["O", 0.4765, 0.9903, 0.8159], ["O", 0.4893, 0.1434, 0.7026], ["O", 0.828, 0.0692, 0.7999], ["O", 0.2533, 0.1843, 0.6981], ["O", 0.9603, 0.9492, 0.65], ["Hf", 0.5088, 0.8355, 0.9373], ["Ga", 0.9656, 0.7955, 0.7421], ["O", 0.4811, 0.0045, 0.6498], ["O", 0.9879, 0.6264, 0.9078], ["O", 0.6717, 0.3385, 0.962], ["O", 0.7621, 0.1665, 0.8671], ["O", 0.1029, 0.3611, 0.7034], ["Hf", 0.9701, 0.2743, 0.7836], ["Ga", 0.0199, 0.8396, 0.6693], ["O", 0.3615, 0.9923, 0.8646], ["O", 0.3645, 0.5829, 0.8068], ["O", 0.5469, 0.5529, 0.7534], ["O", 0.693, 0.6998, 0.8794], ["Ga", 0.041, 0.8876, 0.9374], ["Ga", 0.6978, 0.6855, 0.7327], ["Ga", 0.3735, 0.5016, 0.7369], ["O", 0.7285, 0.5097, 0.7973], ["O", 0.1491, 0.3449, 0.9618], ["Ga", 0.9915, 0.3343, 0.9373], ["O", 0.3279, 0.802, 0.913], ["O", 0.829, 0.653, 0.9575], ["O", 0.3495, 0.3475, 0.9136], ["Ga", 0.509, 0.6501, 0.8712], ["O", 0.8819, 0.8566, 0.9159], ["O", 0.3967, 0.4895, 0.6974], ["Ga", 0.2052, 0.9054, 0.7827], ["Ga", 0.1939, 0.9902, 0.8737], ["Hf", 0.647, 0.0845, 0.7877], ["O", 0.6433, 0.3196, 0.7461], ["Hf", 0.4236, 0.7767, 0.8113], ["Ga", 0.3345, 0.0015, 0.9407], ["O", 0.1791, 0.8449, 0.6514], ["O", 0.057, 0.8848, 0.7082], ["O", 0.283, 0.3198, 0.7493], ["O", 0.8074, 0.7893, 0.8202], ["O", 0.2382, 0.0447, 0.7542], ["Ga", 0.2797, 0.315, 0.8764], ["Ga", 0.672, 0.9694, 0.8699], ["Ga", 0.145, 0.6645, 0.9313], ["Hf", 0.424, 0.1424, 0.8296], ["N", 0.8251, 0.8591, 0.7519], ["Ga", 0.0944, 0.6047, 0.7825], ["N", 0.5017, 0.0026, 0.958], ["O", 0.8501, 0.9943, 0.8631], ["O", 0.1555, 0.4999, 0.9193], ["O", 0.6176, 0.3022, 0.8528]]}, "structure_after_r2scan": {"lattice_angstrom": [[9.567, 5.524, 0.0], [-9.567, 5.524, 0.0], [0.0, 0.0, 46.033]], "sites_fractional": [["Ga", 0.0043, 0.4908, 0.6088], ["Ga", 0.1693, 0.8334, 0.6095], ["Ga", 0.9949, 0.994, 0.6107], ["Ga", 0.1712, 0.3307, 0.6096], ["Ga", 0.3346, 0.6665, 0.609], ["Ga", 0.3363, 0.1681, 0.6095], ["Ga", 0.5016, 0.4992, 0.6091], ["Ga", 0.6689, 0.8357, 0.6082], ["Ga", 0.5004, 0.9972, 0.6091], ["Ga", 0.6693, 0.3328, 0.6086], ["Ga", 0.8391, 0.6652, 0.6107], ["Ga", 0.8379, 0.1642, 0.6099], ["N", 0.1659, 0.6639, 0.5961], ["N", 0.3348, 0.0009, 0.5954], ["N", 0.1659, 0.1608, 0.5966], ["N", 0.3341, 0.4993, 0.5953], ["N", 0.5005, 0.8329, 0.5946], ["N", 0.5034, 0.3343, 0.595], ["N", 0.672, 0.6665, 0.5967], ["N", 0.8351, 0.9991, 0.5946], ["N", 0.6699, 0.1646, 0.5963], ["N", 0.8383, 0.4983, 0.5961], ["N", 0.0019, 0.8313, 0.5958], ["N", 0.0045, 0.3275, 0.5948], ["Ga", 0.1665, 0.6665, 0.5534], ["Ga", 0.3335, 0.0004, 0.5532], ["Ga", 0.1662, 0.1655, 0.5537], ["Ga", 0.3331, 0.4999, 0.5531], ["Ga", 0.5, 0.8336, 0.5528], ["Ga", 0.5003, 0.3335, 0.5529], ["Ga", 0.6678, 0.6667, 0.5537], ["Ga", 0.834, 0.0003, 0.5529], ["Ga", 0.6673, 0.166, 0.5535], ["Ga", 0.8341, 0.5003, 0.5534], ["Ga", 0.0002, 0.8333, 0.5535], ["Ga", 0.0006, 0.3322, 0.5529], ["N", 0.0, 0.5, 0.5392], ["N", 0.1667, 0.8333, 0.5392], ["N", 0.0, 0.0, 0.5392], ["N", 0.1667, 0.3333, 0.5392], ["N", 0.3333, 0.6667, 0.5392], ["N", 0.3333, 0.1667, 0.5392], ["N", 0.5, 0.5, 0.5392], ["N", 0.6667, 0.8333, 0.5392], ["N", 0.5, 0.0, 0.5392], ["N", 0.6667, 0.3333, 0.5392], ["N", 0.8333, 0.6667, 0.5392], ["N", 0.8333, 0.1667, 0.5392], ["Ga", 0.0, 0.5, 0.4967], ["Ga", 0.1667, 0.8333, 0.4967], ["Ga", 0.0, 0.0, 0.4967], ["Ga", 0.1667, 0.3333, 0.4967], ["Ga", 0.3333, 0.6667, 0.4967], ["Ga", 0.3333, 0.1667, 0.4967], ["Ga", 0.5, 0.5, 0.4967], ["Ga", 0.6667, 0.8333, 0.4967], ["Ga", 0.5, 0.0, 0.4967], ["Ga", 0.6667, 0.3333, 0.4967], ["Ga", 0.8333, 0.6667, 0.4967], ["Ga", 0.8333, 0.1667, 0.4967], ["N", 0.1667, 0.6667, 0.4828], ["N", 0.3333, 1.0, 0.4828], ["N", 0.1667, 0.1667, 0.4828], ["N", 0.3333, 0.5, 0.4828], ["N", 0.5, 0.8333, 0.4828], ["N", 0.5, 0.3333, 0.4828], ["N", 0.6667, 0.6667, 0.4828], ["N", 0.8333, 1.0, 0.4828], ["N", 0.6667, 0.1667, 0.4828], ["N", 0.8333, 0.5, 0.4828], ["N", 0.0, 0.8333, 0.4828], ["N", 1.0, 0.3333, 0.4828], ["Ga", 0.1667, 0.6667, 0.4403], ["Ga", 0.3333, 1.0, 0.4403], ["Ga", 0.1667, 0.1667, 0.4403], ["Ga", 0.3333, 0.5, 0.4403], ["Ga", 0.5, 0.8333, 0.4403], ["Ga", 0.5, 0.3333, 0.4403], ["Ga", 0.6667, 0.6667, 0.4403], ["Ga", 0.8333, 1.0, 0.4403], ["Ga", 0.6667, 0.1667, 0.4403], ["Ga", 0.8333, 0.5, 0.4403], ["Ga", 0.0, 0.8333, 0.4403], ["Ga", 1.0, 0.3333, 0.4403], ["N", 0.0, 0.5, 0.4263], ["N", 0.1667, 0.8333, 0.4263], ["N", 0.0, 0.0, 0.4263], ["N", 0.1667, 0.3333, 0.4263], ["N", 0.3333, 0.6667, 0.4263], ["N", 0.3333, 0.1667, 0.4263], ["N", 0.5, 0.5, 0.4263], ["N", 0.6667, 0.8333, 0.4263], ["N", 0.5, 0.0, 0.4263], ["N", 0.6667, 0.3333, 0.4263], ["N", 0.8333, 0.6667, 0.4263], ["N", 0.8333, 0.1667, 0.4263], ["Ga", 0.0, 0.5, 0.3838], ["Ga", 0.1667, 0.8333, 0.3838], ["Ga", 0.0, 0.0, 0.3838], ["Ga", 0.1667, 0.3333, 0.3838], ["Ga", 0.3333, 0.6667, 0.3838], ["Ga", 0.3333, 0.1667, 0.3838], ["Ga", 0.5, 0.5, 0.3838], ["Ga", 0.6667, 0.8333, 0.3838], ["Ga", 0.5, 0.0, 0.3838], ["Ga", 0.6667, 0.3333, 0.3838], ["Ga", 0.8333, 0.6667, 0.3838], ["Ga", 0.8333, 0.1667, 0.3838], ["N", 0.1667, 0.6667, 0.3699], ["N", 0.3333, 1.0, 0.3699], ["N", 0.1667, 0.1667, 0.3699], ["N", 0.3333, 0.5, 0.3699], ["N", 0.5, 0.8333, 0.3699], ["N", 0.5, 0.3333, 0.3699], ["N", 0.6667, 0.6667, 0.3699], ["N", 0.8333, 1.0, 0.3699], ["N", 0.6667, 0.1667, 0.3699], ["N", 0.8333, 0.5, 0.3699], ["N", 0.0, 0.8333, 0.3699], ["N", 1.0, 0.3333, 0.3699], ["H", 0.3333, 1.0, 0.3478], ["H", 0.1667, 0.1667, 0.3478], ["H", 0.3333, 0.5, 0.3478], ["H", 0.5, 0.8333, 0.3478], ["H", 0.6667, 0.6667, 0.3478], ["H", 0.6667, 0.1667, 0.3478], ["H", 0.8333, 0.5, 0.3478], ["H", 0.0, 0.8333, 0.3478], ["H", 1.0, 0.3333, 0.3478], ["Ga", 0.9963, 0.5014, 0.0001], ["Ga", 0.162, 0.8314, 0.9984], ["Ga", 0.0001, 0.0034, 0.001], ["Ga", 0.1614, 0.334, 0.0013], ["Ga", 0.3347, 0.6695, 0.0018], ["Ga", 0.3356, 0.1715, 0.9995], ["Ga", 0.4986, 0.5016, 0.0001], ["Ga", 0.6689, 0.8373, 0.9974], ["Ga", 0.496, 0.0028, 1.0], ["Ga", 0.6655, 0.3381, 0.0021], ["Ga", 0.8308, 0.6689, 0.9986], ["Ga", 0.829, 0.169, 0.0014], ["N", 0.165, 0.6668, 0.0135], ["N", 0.328, 0.0002, 0.0136], ["N", 0.1683, 0.1703, 0.0137], ["N", 0.3317, 0.5004, 0.0143], ["N", 0.5026, 0.8378, 0.0137], ["N", 0.4988, 0.3369, 0.0146], ["N", 0.6653, 0.6695, 0.013], ["N", 0.8324, 0.0033, 0.0139], ["N", 0.663, 0.1689, 0.0146], ["N", 0.8331, 0.5053, 0.0142], ["N", 0.9971, 0.8337, 0.0135], ["N", 0.9955, 0.3353, 0.0145], ["Ga", 0.1663, 0.667, 0.0561], ["Ga", 0.3324, 0.9998, 0.0559], ["Ga", 0.1674, 0.1671, 0.0563], ["Ga", 0.3335, 0.5, 0.0566], ["Ga", 0.5015, 0.8346, 0.0561], ["Ga", 0.4994, 0.3337, 0.0567], ["Ga", 0.6669, 0.6675, 0.0557], ["Ga", 0.8326, 0.9998, 0.0562], ["Ga", 0.6659, 0.1665, 0.0567], ["Ga", 0.8337, 0.5014, 0.0565], ["Ga", 0.9996, 0.8328, 0.0559], ["Ga", 0.9993, 0.3338, 0.0567], ["N", 0.0, 0.5, 0.0703], ["N", 0.1667, 0.8333, 0.0703], ["N", 0.0, 0.0, 0.0703], ["N", 0.1667, 0.3333, 0.0703], ["N", 0.3333, 0.6667, 0.0703], ["N", 0.3333, 0.1667, 0.0703], ["N", 0.5, 0.5, 0.0703], ["N", 0.6667, 0.8333, 0.0703], ["N", 0.5, 0.0, 0.0703], ["N", 0.6667, 0.3333, 0.0703], ["N", 0.8333, 0.6667, 0.0703], ["N", 0.8333, 0.1667, 0.0703], ["Ga", 0.0, 0.5, 0.1128], ["Ga", 0.1667, 0.8333, 0.1128], ["Ga", 0.0, 0.0, 0.1128], ["Ga", 0.1667, 0.3333, 0.1128], ["Ga", 0.3333, 0.6667, 0.1128], ["Ga", 0.3333, 0.1667, 0.1128], ["Ga", 0.5, 0.5, 0.1128], ["Ga", 0.6667, 0.8333, 0.1128], ["Ga", 0.5, 0.0, 0.1128], ["Ga", 0.6667, 0.3333, 0.1128], ["Ga", 0.8333, 0.6667, 0.1128], ["Ga", 0.8333, 0.1667, 0.1128], ["N", 0.1667, 0.6667, 0.1267], ["N", 0.3333, 1.0, 0.1267], ["N", 0.1667, 0.1667, 0.1267], ["N", 0.3333, 0.5, 0.1267], ["N", 0.5, 0.8333, 0.1267], ["N", 0.5, 0.3333, 0.1267], ["N", 0.6667, 0.6667, 0.1267], ["N", 0.8333, 1.0, 0.1267], ["N", 0.6667, 0.1667, 0.1267], ["N", 0.8333, 0.5, 0.1267], ["N", 0.0, 0.8333, 0.1267], ["N", 1.0, 0.3333, 0.1267], ["Ga", 0.1667, 0.6667, 0.1693], ["Ga", 0.3333, 1.0, 0.1693], ["Ga", 0.1667, 0.1667, 0.1693], ["Ga", 0.3333, 0.5, 0.1693], ["Ga", 0.5, 0.8333, 0.1693], ["Ga", 0.5, 0.3333, 0.1693], ["Ga", 0.6667, 0.6667, 0.1693], ["Ga", 0.8333, 1.0, 0.1693], ["Ga", 0.6667, 0.1667, 0.1693], ["Ga", 0.8333, 0.5, 0.1693], ["Ga", 0.0, 0.8333, 0.1693], ["Ga", 1.0, 0.3333, 0.1693], ["N", 0.0, 0.5, 0.1832], ["N", 0.1667, 0.8333, 0.1832], ["N", 0.0, 0.0, 0.1832], ["N", 0.1667, 0.3333, 0.1832], ["N", 0.3333, 0.6667, 0.1832], ["N", 0.3333, 0.1667, 0.1832], ["N", 0.5, 0.5, 0.1832], ["N", 0.6667, 0.8333, 0.1832], ["N", 0.5, 0.0, 0.1832], ["N", 0.6667, 0.3333, 0.1832], ["N", 0.8333, 0.6667, 0.1832], ["N", 0.8333, 0.1667, 0.1832], ["Ga", 0.0, 0.5, 0.2257], ["Ga", 0.1667, 0.8333, 0.2257], ["Ga", 0.0, 0.0, 0.2257], ["Ga", 0.1667, 0.3333, 0.2257], ["Ga", 0.3333, 0.6667, 0.2257], ["Ga", 0.3333, 0.1667, 0.2257], ["Ga", 0.5, 0.5, 0.2257], ["Ga", 0.6667, 0.8333, 0.2257], ["Ga", 0.5, 0.0, 0.2257], ["Ga", 0.6667, 0.3333, 0.2257], ["Ga", 0.8333, 0.6667, 0.2257], ["Ga", 0.8333, 0.1667, 0.2257], ["N", 0.1667, 0.6667, 0.2396], ["N", 0.3333, 1.0, 0.2396], ["N", 0.1667, 0.1667, 0.2396], ["N", 0.3333, 0.5, 0.2396], ["N", 0.5, 0.8333, 0.2396], ["N", 0.5, 0.3333, 0.2396], ["N", 0.6667, 0.6667, 0.2396], ["N", 0.8333, 1.0, 0.2396], ["N", 0.6667, 0.1667, 0.2396], ["N", 0.8333, 0.5, 0.2396], ["N", 0.0, 0.8333, 0.2396], ["N", 1.0, 0.3333, 0.2396], ["H", 0.3333, 1.0, 0.2617], ["H", 0.1667, 0.1667, 0.2617], ["H", 0.3333, 0.5, 0.2617], ["H", 0.5, 0.8333, 0.2617], ["H", 0.6667, 0.6667, 0.2617], ["H", 0.6667, 0.1667, 0.2617], ["H", 0.8333, 0.5, 0.2617], ["H", 0.0, 0.8333, 0.2617], ["H", 1.0, 0.3333, 0.2617], ["O", 0.6377, 0.987, 0.9088], ["Ga", 0.336, 0.8318, 0.8725], ["Hf", 0.8714, 0.4839, 0.6715], ["N", 0.6809, 0.8477, 0.9556], ["O", 0.7884, 0.2978, 0.8039], ["O", 0.9981, 0.007, 0.9612], ["O", 0.8092, 0.3384, 0.9165], ["O", 0.1923, 0.0029, 0.9147], ["O", 0.4858, 0.6634, 0.9137], ["O", 0.9721, 0.1181, 0.6978], ["O", 0.9775, 0.4967, 0.9592], ["O", 0.8644, 0.1508, 0.6494], ["Ga", 0.6492, 0.1567, 0.719], ["O", 0.032, 0.5968, 0.6969], ["Hf", 0.5143, 0.6826, 0.6734], ["O", 0.3543, 0.6732, 0.9616], ["O", 0.5917, 0.8762, 0.7872], ["Ga", 0.1411, 0.2365, 0.7234], ["O", 0.1784, 0.6863, 0.8574], ["Ga", 0.8689, 0.6984, 0.811], ["Ga", 0.8537, 0.8508, 0.862], ["O", 0.0218, 0.1928, 0.7543], ["N", 0.4952, 0.8251, 0.856], ["Ga", 0.7807, 0.9164, 0.7901], ["O", 0.0562, 0.4875, 0.8111], ["Hf", 0.6893, 0.6887, 0.9256], ["O", 0.4851, 0.4915, 0.9594], ["Ga", 0.8243, 0.504, 0.9364], ["Ga", 0.3979, 0.8396, 0.7302], ["Ga", 0.2375, 0.2451, 0.7921], ["O", 0.3489, 0.6941, 0.6485], ["Ga", 0.0197, 0.2816, 0.6711], ["Ga", 0.9293, 0.1938, 0.8762], ["O", 0.1012, 0.3267, 0.8645], ["O", 0.5374, 0.2262, 0.7925], ["Ga", 0.6715, 0.2735, 0.886], ["Hf", 0.543, 0.4068, 0.7749], ["O", 0.2959, 0.636, 0.7399], ["O", 0.5116, 0.0066, 0.7484], ["O", 0.5304, 0.2, 0.914], ["O", 0.2841, 0.878, 0.7058], ["Ga", 0.3421, 0.3442, 0.671], ["O", 0.6756, 0.3321, 0.6492], ["O", 0.1808, 0.3201, 0.6502], ["O", 0.3549, 0.5042, 0.8597], ["O", 0.3707, 0.2071, 0.6494], ["O", 0.4091, 0.3389, 0.8105], ["O", 0.6958, 0.7648, 0.6955], ["Ga", 0.197, 0.4684, 0.8311], ["O", 0.9868, 0.4326, 0.6482], ["O", 0.789, 0.3467, 0.7039], ["N", 0.0225, 0.855, 0.8599], ["Ga", 0.747, 0.411, 0.8245], ["N", 0.9888, 0.4815, 0.7552], ["O", 0.876, 0.5805, 0.8414], ["Ga", 0.8503, 0.0643, 0.7324], ["Ga", 0.0171, 0.6849, 0.8684], ["O", 0.6591, 0.4924, 0.9172], ["O", 0.2618, 0.7939, 0.7855], ["Ga", 0.8523, 0.0112, 0.9391], ["O", 0.6582, 0.8496, 0.6476], ["O", 0.2766, 0.1862, 0.8601], ["O", 0.4834, 0.5056, 0.6486], ["Ga", 0.3363, 0.8388, 0.6691], ["O", 0.4536, 0.7957, 0.6962], ["Ga", 0.6561, 0.1831, 0.9433], ["O", 0.8755, 0.6554, 0.6512], ["Ga", 0.4925, 0.3371, 0.9351], ["N", 0.1582, 0.83, 0.9568], ["O", 0.7142, 0.0356, 0.7034], ["O", 0.9551, 0.1787, 0.9158], ["N", 0.0077, 0.7575, 0.7828], ["O", 0.3624, 0.181, 0.9594], ["O", 0.8217, 0.1785, 0.9604], ["O", 0.7787, 0.1818, 0.751], ["Ga", 0.2596, 0.0327, 0.712], ["O", 0.2329, 0.0762, 0.8055], ["O", 0.1238, 0.3023, 0.8066], ["Hf", 0.3125, 0.4937, 0.9374], ["Ga", 0.1106, 0.5308, 0.7226], ["Ga", 0.8273, 0.4725, 0.7373], ["Ga", 0.8053, 0.9826, 0.6723], ["Ga", 0.5137, 0.1801, 0.6639], ["O", 0.8386, 0.649, 0.7307], ["O", 0.4762, 0.009, 0.817], ["O", 0.4884, 0.1486, 0.7022], ["O", 0.8199, 0.0947, 0.8001], ["O", 0.262, 0.2026, 0.7017], ["O", 0.9506, 0.9452, 0.6496], ["Hf", 0.5035, 0.8486, 0.9367], ["Ga", 0.9855, 0.8397, 0.7425], ["O", 0.4767, 0.0055, 0.6492], ["O", 0.9805, 0.6409, 0.9093], ["O", 0.6679, 0.3451, 0.9618], ["O", 0.7568, 0.1858, 0.8665], ["O", 0.1196, 0.3833, 0.7051], ["Hf", 0.9574, 0.2995, 0.7844], ["Ga", 0.0117, 0.8324, 0.6671], ["O", 0.3452, 0.9992, 0.8631], ["O", 0.3418, 0.6001, 0.8089], ["O", 0.5575, 0.5894, 0.7539], ["O", 0.6854, 0.7123, 0.8792], ["Ga", 0.0324, 0.8837, 0.9377], ["Ga", 0.712, 0.7171, 0.7325], ["Ga", 0.3812, 0.5244, 0.7381], ["O", 0.7113, 0.5253, 0.799], ["O", 0.1468, 0.3531, 0.9618], ["Ga", 0.9869, 0.3415, 0.9381], ["O", 0.3206, 0.8097, 0.9129], ["O", 0.8261, 0.662, 0.9576], ["O", 0.3441, 0.3575, 0.9132], ["Ga", 0.5024, 0.668, 0.8712], ["O", 0.8771, 0.8644, 0.916], ["O", 0.4078, 0.5007, 0.6993], ["Ga", 0.1896, 0.9182, 0.7853], ["Ga", 0.1849, 0.0047, 0.8746], ["Hf", 0.6324, 0.1027, 0.7859], ["O", 0.6433, 0.3623, 0.746], ["Hf", 0.4223, 0.798, 0.8101], ["Ga", 0.3271, 0.0073, 0.9415], ["O", 0.1744, 0.8422, 0.65], ["O", 0.0542, 0.9, 0.7036], ["O", 0.31, 0.3428, 0.7552], ["O", 0.7977, 0.8127, 0.8203], ["O", 0.184, 0.9967, 0.7498], ["Ga", 0.269, 0.3303, 0.8762], ["Ga", 0.6586, 0.9873, 0.8689], ["Ga", 0.1403, 0.6723, 0.9312], ["Hf", 0.4198, 0.1616, 0.8299], ["N", 0.8366, 0.8939, 0.7515], ["Ga", 0.0783, 0.6247, 0.7842], ["N", 0.4965, 0.0128, 0.9584], ["O", 0.8365, 0.0075, 0.8643], ["O", 0.1499, 0.5081, 0.9198], ["O", 0.6071, 0.3121, 0.8521]]}, "definitions": "The barrier for holes is the channel's valence edge less the insulator's, and that for electrons is the insulator's conduction edge less the channel's. By our own rule, the glass's valence edge passes over one filled level for every 20 anions, which in oxides usually puts it 0.2 to 0.7 eV under the highest, and with nitrogen can put it further. Its conduction edge passes over up to as many empty levels that are spread over fewer than ten atoms.", "run_times": ["r²SCAN and HSE06 on the channel's crystal (4 atoms): 11 s on 16 vCPUs (Intel Xeon).", "melt, quench and vibrations of the glass with PET-MAD, 6 runs (116 atoms): 2,248 to 2,426 s each on 4 vCPUs (AMD EPYC).", "r²SCAN relaxation of the glass in the DFT code, 6 runs (116 atoms): 146 to 1,427 s each on 16 vCPUs (AMD EPYC, Intel Xeon).", "levels of the glass in the DFT code, once with HSE06 and twice with dielectric-dependent PBE0, 6 runs (116 atoms): 472 to 779 s each on 16 vCPUs (AMD EPYC, Intel Xeon).", "melt and quench of the insulator on the channel with PET-MAD, 10 runs (303 atoms): 1,149 to 3,155 s each on 16 vCPUs (AMD EPYC, Intel Xeon).", "r²SCAN relaxation of the stack in the DFT code, 10 runs (393 atoms): 376 to 1,009 s each on 16 vCPUs (AMD EPYC, Intel Xeon)."]}